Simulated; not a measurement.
{"formula": "SrZn2InGe", "space_group": "I4mm", "property": "Bader charges", "method": {"name": "r²SCAN, with Bader's analysis of the density", "program": "our DFT code", "known_error": "In our tests on over 100 crystals, our DFT code's and VASP's mean charges of an element differed by 0.01 e in the median, and by about 0.3 e at most, in perchlorates, where our DFT code's match a calculation with all the electrons."}, "notes": ["A Bader charge is not an oxidation state: in a salt it's usually smaller, and in an alloy it also counts how the atoms share the space.", "Our own script averages the atoms' charges, and gives any maximum of the density on a bond between two like atoms of a non-metal or metalloid to those atoms.", "Electrons between the atoms, as in an electride, count as an atom's unless the density has a maximum there."], "values": {"mean_charges_e": {"Sr": 1.38, "Zn": -0.02, "In": -0.41, "Ge": -0.94}, "mean_basin_volumes_Å3": {"Sr": 19.8, "Zn": 18.6, "In": 27.3, "Ge": 26.2}}, "structure": {"cell": {"a": 4.4, "c": 11.398}, "sites": [["Sr", "2a", 0, 0, 0], ["Zn", "4b", 0, 0.5, 0.2343], ["In", "2a", 0, 0, 0.3722], ["Ge", "2a", 0, 0, 0.6106]], "relaxed_in": "r²SCAN", "starting_structure": "a calculated one from the Open Quantum Materials Database"}, "ground_state": {"method": "r²SCAN", "program": "our DFT code", "energy_above_hull_meV_per_atom": 32, "magnetic_order": "none"}, "run_times": {"this_property": ["Our DFT code, r²SCAN single point with Bader charges (5 atoms, 864 k-points): 41 s on 4 vCPUs (Intel Xeon)."]}}